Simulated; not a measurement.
{"series": "Films of LaCu2 (space group P6/mmm) with diffuse faces", "what_changes": "the face and the current's direction", "about": "These values are gathered from the members' own records, and the series may have further members that aren't given here. A pair of members is compared in the methods that have both. The methods disagree on it if two put it in opposite orders, each by more than any stated margin, and it's otherwise too close to tell if one is within that margin. Signs are counted likewise. A percentage is null where the mean size is within the margin. Agreement between methods doesn't show that they're right.", "quantities": [{"quantity": "the resistivity at 10 nm and 295 K, in µΩ cm", "methods_and_checks": ["Plane-wave PAW DFT, on perfect crystals, each at its functional's own 0 K lattice. Each film or square line is a flawless single crystal at 295 K, with the bulk's bands, and with walls that are assumed to scatter every electron diffusely. Grain boundaries, liners, surface states and confinement are left out, so the narrowest widths only show that model's limit. It's solved in the relaxation-time approximation, in which each state takes the transport time of the nearest patch of the Fermi surface in the bulk's full Boltzmann solution for scattering by phonons. A mean is over 192 evenly spread orientations, as for long grains in series. This model passed its lab check on elemental metals' films. With diffuse faces the main method differed from 16 measured rises in resistivity of thin single-crystal films, of 6 elemental metals and nearly all from one laboratory, by 39% on average (12 too low), where our limit for passing is 50%, and gave about half of the one magnet's. It differed from 12 less certain values by a factor of 1.5 on average. An earlier study of this model missed a stricter limit on more films. Lines are unchecked. No compound has a firm check. The indices count a conventional cell whose a, b and c are 4.30, 4.30 and 3.87 Å."], "members": [{"member": "(0001), with the current along [11-20]", "r²SCAN": 19.3, "PBEsol": 17.8, "RPBE": 19.0, "r²SCAN with spin–orbit coupling": 19.5}, {"member": "(0001), with the current at right angles to [11-20]", "r²SCAN": 19.3, "PBEsol": 17.8, "RPBE": 19.0, "r²SCAN with spin–orbit coupling": 19.5}, {"member": "(10-10), with the current along [0001]", "r²SCAN": 32.7, "PBEsol": 31.2, "RPBE": 33.3, "r²SCAN with spin–orbit coupling": 32.8}, {"member": "(10-10), with the current at right angles to [0001]", "r²SCAN": 21.0, "PBEsol": 19.4, "RPBE": 20.9, "r²SCAN with spin–orbit coupling": 21.2}, {"member": "(11-20), with the current along [0001]", "r²SCAN": 33.0, "PBEsol": 31.5, "RPBE": 33.6, "r²SCAN with spin–orbit coupling": 33.0}, {"member": "(11-20), with the current at right angles to [0001]", "r²SCAN": 22.1, "PBEsol": 20.5, "RPBE": 22.1, "r²SCAN with spin–orbit coupling": 22.4}, {"member": "(10-11), with the current along [-12-10]", "r²SCAN": 20.6, "PBEsol": 19.1, "RPBE": 20.5, "r²SCAN with spin–orbit coupling": 20.9}, {"member": "(10-11), with the current at right angles to [-12-10]", "r²SCAN": 30.0, "PBEsol": 28.2, "RPBE": 30.5, "r²SCAN with spin–orbit coupling": 30.2}], "agreement": {"margin": 0.3, "all methods": {"on_each_member's_sign": {"agree": 8, "disagree": 0}, "on_each_pair's_order": {"agree": 25, "disagree": 0, "too_close_to_tell": 3}}, "PBEsol against r²SCAN": {"on_each_member's_sign": {"agree": 8, "disagree": 0}, "on_each_pair's_order": {"agree": 25, "disagree": 0, "too_close_to_tell": 3}, "mean_difference": -1.56, "mean_absolute_difference_as_percent_of_the_mean_size": 6.3, "mean_absolute_difference_in_changes_between_members_as_percent_of_their_mean_size": 1.5}, "RPBE against r²SCAN": {"on_each_member's_sign": {"agree": 8, "disagree": 0}, "on_each_pair's_order": {"agree": 26, "disagree": 0, "too_close_to_tell": 2}, "mean_difference": 0.112, "mean_absolute_difference_as_percent_of_the_mean_size": 1.3, "mean_absolute_difference_in_changes_between_members_as_percent_of_their_mean_size": 6.6}, "r²SCAN with spin–orbit coupling against r²SCAN": {"on_each_member's_sign": {"agree": 8, "disagree": 0}, "on_each_pair's_order": {"agree": 25, "disagree": 0, "too_close_to_tell": 3}, "mean_difference": 0.187, "mean_absolute_difference_as_percent_of_the_mean_size": 0.8, "mean_absolute_difference_in_changes_between_members_as_percent_of_their_mean_size": 1.6}}}]}